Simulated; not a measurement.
{"material": "amorphous SiO₂/largely crystalline HfO₂ with an oxide layer of 50% B and 50% Dy", "family": "dipole layers between amorphous silica and largely crystalline hafnia", "design": {"dopant": "B", "codopant": "Dy", "share": 50}, "added_cations_1e14_per_cm2": {"B": 3.63, "Dy": 3.63}, "method": "Learned potentials made this structure. NEP89 quenched the two films, and PET-MAD relaxed them, and then, with every mass set to 25 u, melted the middle of the stack at 5000 K, held it at 3200 K for 4.5 ps, cooled it to 1400 K in 9 ps and then to 100 K, and relaxed it. r²SCAN in our DFT code at 500 eV (PAW, Γ point, dipole correction) then relaxed it for up to 12 steps, towards 0.12 eV/Å. Atoms tagged 0 stayed where the potentials put them, and those tagged 2 moved as one body. The undoped stacks' and crystalline oxides' values were calculated beforehand in our DFT code, with the same PAW files. A threshold shift is the vacuum step of a blank, which is the same stack with a layer of HfO₂, less this stack's. The learned potential is poor for open 4f shells, so it melted Y in place of Dy, and only the DFT relaxation tells the two apart. There Dy is trivalent, with its 4f electrons held in the core, so their levels are left out of the gap.", "check_against_measurements": "This method missed its check: for six elements, differences between mean shifts were 0.32 V off, where 0.25 was allowed and predicting no change gives 0.44. That supports a large change's direction, and not its size. The other quantities are unchecked. No measured shift was compared for B. Measured with Dy alone, in other stacks: about −0.25 V from a 1 nm cap, of which an unknown share reached the interface (Van Elshocht et al., Journal of Vacuum Science and Technology B 27, 209, 2009).", "limits": "There is no silicon channel, gate metal or fixed charge, and the layer was put at the interface by hand. The potentials have no explicit long-range electrostatics. PET-MAD's energies favour large dipoles more than r²SCAN's do, so it probably exaggerates differences between layers. The slab's free faces can set its gap. The melt's height is fixed by an assumed volume for each oxide, which the added thickness mostly repeats.", "note": "This is one small glass. Its step scatters from glass to glass by 0.6 to 1.2 V, depending on the layer, so only the mean of many is a prediction. A state's shares are as our DFT code divides it among the atoms, and another division would give other shares.", "caution": "Some of these results are doubtful; see the notes after them.", "zero_of_the_shifts": "The blank only adds HfO₂ to HfO₂, which should shift nothing, yet its vacuum step lies 0.26 ± 0.05 V from that of the stack with no layer, for an unknown cause. So the zero of these shifts is unsure by about that much, and those from the blank were mostly more negative than the measured ones.", "threshold_shift_of_all_cells_V": {"mean": -0.361, "standard_error": 0.077, "cells": 128, "mean_from_the_stack_with_no_layer": -0.097}, "r2SCAN": {"vacuum_step_hafnia_less_silica_eV": -1.302, "slab_gap_eV": 4.39, "highest_filled_state_shares": {"O": 0.94, "Si": 0.0, "Hf": 0.02, "B": 0.02, "Dy": 0.02}, "lowest_empty_state_shares": {"O": 0.4, "Si": 0.0, "Hf": 0.6, "B": 0.0, "Dy": 0.0}, "threshold_shift_V": -0.317, "largest_force_left_eV_per_angstrom": 0.102, "dopants": {"B": {"effective_coordination_number": 2.93, "oxygen_bond_angstrom": 1.375, "share_of_its_oxygens_on_Si": 0.25, "share_of_its_oxygens_on_Hf": 0.33}, "Dy": {"effective_coordination_number": 4.6, "oxygen_bond_angstrom": 2.244, "share_of_its_oxygens_on_Si": 0.5, "share_of_its_oxygens_on_Hf": 0.31}}, "Si_O_Si_bridges": 43, "oxygens_on_one_Si": 10, "O_O_bonds": 0}, "structure_from_the_learned_potentials": {"cell_angstrom": [10.5, 10.5, 29.0], "elements": "O O O O O O Si Si O Si Si O Si Si O O O Si O O O O O Si O Si O O O O O O Si O O Si Si Si O Si O O O O Si O O O Si O O Si Si Si O Si O O O Si O Si O O O Si O O O Si O O O Hf O Hf O O Hf O O O O O Hf Hf O O O O O O Hf O Hf O O O O Hf O O O O O O Hf Hf Hf Hf O O Hf O O O Hf Hf O O O Hf O O O Hf Hf Hf O Hf O O O Hf Hf O O Hf O O O O O Hf B Dy O O Dy Dy B O O Dy O B O B O O O O O O", "tags": "01001011010111000000111110000110010111011001010100001110001000111111111121122112221212221211211211112221111212112222212221212222212112111211211111111111111111111111", "positions_angstrom": [[6.141, 8.973, 7.406], [10.42, 3.317, 12.201], [9.391, 1.949, 9.166], [10.166, 5.298, 6.36], [0.762, 7.834, 10.053], [6.963, 2.756, 8.518], [8.347, 3.194, 9.255], [0.192, 10.481, 15.208], [1.742, 6.793, 5.588], [4.511, 8.754, 10.584], [8.683, 5.002, 6.966], [9.019, 0.405, 11.246], [8.809, 3.47, 12.244], [5.497, 8.863, 15.654], [5.403, 3.307, 6.561], [3.148, 7.397, 7.765], [1.824, 9.548, 8.089], [3.17, 6.574, 6.36], [3.683, 3.306, 8.538], [4.172, 9.455, 9.155], [5.934, 8.976, 11.378], [8.332, 2.171, 13.101], [8.952, 7.248, 11.59], [3.433, 3.296, 10.138], [4.409, 7.138, 10.37], [0.199, 6.823, 6.11], [8.494, 9.266, 6.682], [4.538, 7.1, 5.632], [6.724, 8.22, 5.111], [3.656, 1.805, 10.754], [2.139, 4.692, 12.85], [7.877, 6.436, 6.745], [0.592, 8.653, 8.676], [1.897, 3.657, 10.442], [10.077, 9.801, 9.159], [9.052, 0.417, 9.633], [0.124, 7.165, 11.407], [6.082, 9.898, 12.73], [7.638, 0.006, 8.92], [7.715, 6.264, 12.02], [5.268, 9.318, 14.041], [3.407, 5.007, 6.612], [8.854, 4.558, 8.54], [0.318, 5.589, 11.134], [5.357, 8.448, 6.049], [8.317, 4.927, 12.768], [4.016, 9.436, 6.391], [5.403, 0.81, 12.353], [8.147, 7.855, 5.9], [7.968, 3.675, 6.281], [6.979, 1.038, 6.573], [7.304, 10.127, 7.394], [3.804, 0.797, 12.009], [5.236, 5.731, 10.073], [7.583, 10.087, 13.23], [4.506, 4.257, 7.527], [0.11, 7.644, 7.512], [5.345, 5.358, 8.441], [6.865, 6.926, 13.267], [3.329, 9.028, 7.84], [9.567, 7.525, 5.132], [6.842, 2.643, 6.909], [8.07, 3.401, 10.808], [9.977, 0.176, 13.77], [3.501, 9.622, 11.635], [8.762, 0.623, 12.825], [4.444, 4.46, 10.733], [1.677, 9.883, 14.99], [6.699, 5.933, 10.779], [1.116, 4.318, 11.7], [0.944, 7.737, 12.662], [2.974, 1.112, 13.316], [10.36, 3.606, 23.887], [3.457, 9.228, 18.327], [1.677, 10.45, 18.185], [10.358, 10.296, 22.362], [5.109, 9.178, 22.075], [6.888, 7.892, 20.036], [5.131, 6.675, 19.748], [5.108, 6.456, 21.876], [5.109, 3.926, 22.066], [6.857, 3.607, 23.885], [3.422, 2.578, 20.044], [8.608, 9.181, 22.069], [5.055, 1.369, 19.813], [6.858, 5.045, 22.356], [10.361, 6.412, 23.827], [10.356, 1.163, 23.839], [5.208, 8.041, 18.225], [1.608, 9.176, 22.07], [8.641, 3.142, 18.446], [3.334, 5.324, 20.266], [1.608, 7.704, 23.459], [5.101, 0.082, 18.299], [3.293, 4.01, 18.651], [8.61, 3.931, 22.073], [9.88, 9.566, 16.263], [0.025, 6.904, 16.338], [8.253, 5.765, 17.926], [6.83, 9.392, 18.582], [5.116, 1.205, 21.878], [8.609, 6.459, 21.873], [3.356, 8.852, 23.889], [10.447, 7.876, 19.735], [3.287, 7.817, 19.809], [6.824, 0.138, 20.261], [6.952, 4.235, 18.333], [1.609, 2.457, 23.464], [8.588, 6.754, 19.718], [5.108, 7.705, 23.462], [1.89, 3.318, 15.429], [6.591, 2.633, 19.643], [10.361, 5.043, 22.356], [3.359, 6.41, 23.831], [1.613, 6.453, 21.873], [10.357, 8.854, 23.886], [3.358, 10.29, 22.361], [10.309, 9.462, 18.399], [6.858, 6.413, 23.83], [6.859, 8.854, 23.888], [8.61, 1.211, 21.878], [1.627, 1.334, 19.758], [1.61, 3.924, 22.069], [8.564, 8.237, 18.19], [3.36, 3.604, 23.886], [3.36, 5.042, 22.356], [8.608, 7.709, 23.458], [5.11, 2.459, 23.46], [3.361, 1.162, 23.83], [8.549, 1.612, 19.786], [1.605, 1.204, 21.881], [6.91, 5.359, 20.185], [4.041, 9.332, 16.208], [6.859, 10.296, 22.363], [0.007, 3.934, 18.465], [10.437, 0.035, 20.178], [8.6, 0.213, 18.393], [8.609, 2.458, 23.464], [3.34, 10.497, 20.18], [1.661, 2.737, 18.244], [6.863, 1.164, 23.838], [10.422, 2.53, 20.005], [6.367, 3.568, 16.556], [1.599, 6.681, 19.698], [0.668, 2.906, 15.881], [2.612, 8.322, 13.82], [4.442, 6.624, 13.624], [10.28, 3.696, 16.463], [8.511, 7.502, 16.205], [2.954, 1.366, 15.428], [5.7, 6.896, 14.019], [5.013, 5.169, 18.344], [4.497, 3.137, 15.118], [3.172, 4.927, 14.585], [0.548, 1.484, 15.795], [1.34, 7.173, 16.498], [10.278, 5.338, 20.086], [5.121, 3.12, 16.334], [1.706, 5.264, 18.258], [2.286, 6.836, 15.534], [5.933, 7.26, 15.377], [6.839, 9.336, 16.416], [4.33, 2.636, 17.411], [1.733, 7.895, 17.685]]}, "structure_after_r2SCAN": {"cell_angstrom": [10.5, 10.5, 29.0], "elements": "O O O O O O Si Si O Si Si O Si Si O O O Si O O O O O Si O Si O O O O O O Si O O Si Si Si O Si O O O O Si O O O Si O O Si Si Si O Si O O O Si O Si O O O Si O O O Si O O O Hf O Hf O O Hf O O O O O Hf Hf O O O O O O Hf O Hf O O O O Hf O O O O O O Hf Hf Hf Hf O O Hf O O O Hf Hf O O O Hf O O O Hf Hf Hf O Hf O O O Hf Hf O O Hf O O O O O Hf B Dy O O Dy Dy B O O Dy O B O B O O O O O O", "tags": "01001011010111000000111110000110010111011001010100001110001000111111111121122112221212221211211211112221111212112222212221212222212112111211211111111111111111111111", "positions_angstrom": [[6.141, 8.973, 7.406], [10.378, 3.268, 12.123], [9.391, 1.949, 9.166], [10.166, 5.298, 6.36], [0.766, 7.818, 10.036], [6.963, 2.756, 8.518], [8.345, 3.19, 9.254], [0.171, 10.445, 15.034], [1.742, 6.793, 5.588], [4.519, 8.714, 10.552], [8.683, 5.002, 6.966], [8.933, 0.411, 11.207], [8.773, 3.434, 12.228], [5.41, 8.771, 15.514], [5.403, 3.307, 6.561], [3.148, 7.397, 7.765], [1.824, 9.548, 8.089], [3.17, 6.574, 6.36], [3.683, 3.306, 8.538], [4.172, 9.455, 9.155], [5.96, 8.947, 11.294], [8.297, 2.149, 13.105], [8.94, 7.219, 11.561], [3.413, 3.268, 10.123], [4.391, 7.108, 10.343], [0.199, 6.823, 6.11], [8.494, 9.266, 6.682], [4.538, 7.1, 5.632], [6.724, 8.22, 5.111], [3.663, 1.769, 10.697], [2.091, 4.68, 12.713], [7.877, 6.436, 6.745], [0.592, 8.653, 8.676], [1.857, 3.585, 10.368], [10.077, 9.801, 9.159], [9.049, 0.417, 9.613], [0.107, 7.119, 11.363], [6.071, 9.854, 12.656], [7.638, 0.006, 8.92], [7.715, 6.23, 11.996], [5.22, 9.201, 13.897], [3.407, 5.007, 6.612], [8.854, 4.558, 8.54], [0.262, 5.548, 11.03], [5.357, 8.448, 6.049], [8.316, 4.901, 12.752], [4.016, 9.436, 6.391], [5.392, 0.766, 12.294], [8.147, 7.855, 5.9], [7.968, 3.675, 6.281], [6.979, 1.038, 6.573], [7.304, 10.127, 7.394], [3.797, 0.756, 11.944], [5.217, 5.701, 10.074], [7.549, 10.059, 13.211], [4.506, 4.257, 7.527], [0.11, 7.644, 7.512], [5.345, 5.358, 8.441], [6.888, 6.899, 13.257], [3.329, 9.028, 7.84], [9.567, 7.525, 5.132], [6.842, 2.643, 6.909], [8.022, 3.378, 10.8], [9.989, 0.127, 13.591], [3.508, 9.569, 11.6], [8.706, 0.608, 12.778], [4.411, 4.437, 10.729], [1.647, 9.839, 14.856], [6.678, 5.9, 10.778], [1.055, 4.272, 11.593], [0.922, 7.67, 12.624], [2.93, 1.066, 13.218], [10.265, 3.589, 23.608], [3.36, 9.193, 18.095], [1.588, 10.424, 17.925], [10.263, 10.28, 22.082], [5.013, 9.161, 21.795], [6.798, 7.864, 19.772], [5.042, 6.636, 19.469], [5.013, 6.439, 21.596], [5.014, 3.91, 21.786], [6.761, 3.59, 23.605], [3.338, 2.552, 19.757], [8.513, 9.165, 21.79], [4.969, 1.341, 19.541], [6.763, 5.028, 22.076], [10.266, 6.396, 23.548], [10.261, 1.146, 23.559], [5.12, 8.004, 17.964], [1.512, 9.16, 21.791], [8.552, 3.124, 18.179], [3.246, 5.291, 19.981], [1.512, 7.687, 23.179], [5.011, 0.048, 18.034], [3.207, 3.978, 18.368], [8.514, 3.914, 21.794], [9.816, 9.534, 16.054], [-0.02, 6.884, 16.105], [8.172, 5.754, 17.63], [6.751, 9.361, 18.331], [5.021, 1.188, 21.598], [8.513, 6.442, 21.593], [3.26, 8.836, 23.61], [10.367, 7.845, 19.476], [3.21, 7.786, 19.569], [6.733, 0.127, 19.99], [6.875, 4.216, 18.04], [1.513, 2.44, 23.184], [8.504, 6.727, 19.445], [5.012, 7.689, 23.182], [1.843, 3.306, 15.247], [6.486, 2.613, 19.337], [10.265, 5.026, 22.076], [3.264, 6.393, 23.552], [1.518, 6.437, 21.594], [10.261, 8.837, 23.606], [3.263, 10.274, 22.081], [10.212, 9.434, 18.155], [6.762, 6.396, 23.55], [6.764, 8.838, 23.608], [8.514, 1.194, 21.598], [1.534, 1.312, 19.482], [1.515, 3.907, 21.79], [8.485, 8.211, 17.943], [3.264, 3.587, 23.607], [3.264, 5.026, 22.077], [8.512, 7.692, 23.178], [5.015, 2.442, 23.18], [3.266, 1.145, 23.551], [8.447, 1.594, 19.507], [1.509, 1.187, 21.601], [6.825, 5.33, 19.896], [3.946, 9.268, 16.002], [6.763, 10.28, 22.083], [-0.084, 3.905, 18.192], [10.34, 0.016, 19.914], [8.506, 0.193, 18.129], [8.514, 2.442, 23.185], [3.251, 10.475, 19.91], [1.576, 2.702, 17.968], [6.768, 1.147, 23.559], [10.331, 2.504, 19.724], [6.305, 3.514, 16.275], [1.518, 6.648, 19.428], [0.611, 2.884, 15.65], [2.634, 8.32, 13.69], [4.444, 6.548, 13.434], [10.186, 3.662, 16.196], [8.462, 7.435, 15.957], [2.892, 1.354, 15.316], [5.664, 6.824, 13.915], [4.924, 5.132, 18.057], [4.448, 3.072, 14.818], [3.153, 4.891, 14.41], [0.514, 1.459, 15.588], [1.294, 7.133, 16.276], [10.182, 5.312, 19.808], [5.062, 3.074, 16.032], [1.62, 5.231, 17.985], [2.26, 6.793, 15.342], [5.8, 7.158, 15.289], [6.774, 9.28, 16.198], [4.231, 2.614, 17.098], [1.679, 7.851, 17.464]]}, "notes_on_the_results": {"known_limit": "Where our DFT code holds a lanthanide's 4f shell in the core, it uses pslibrary's PAW files with an added f projector. That projector was set by agreement with VASP, so a repeat in VASP isn't wholly independent. "}, "run_times": ["melt and quench of 2 cells with the learned potential PET-MAD, 64 runs (164 atoms): 2,063 to 5,415 s each on 4 vCPUs (AMD EPYC, Intel Xeon).", "r²SCAN relaxation in our DFT code, 128 runs (164 atoms): 121 to 945 s each on 16 vCPUs (AMD EPYC, Intel Xeon).", "HSE06 single point in our DFT code, 4 runs (164 atoms): 488 to 1,310 s each on 16 vCPUs (AMD EPYC, Intel Xeon)."]}